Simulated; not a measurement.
{"formula": "Ho2Cu2In", "space_group": "P4/mbm", "property": "optical response and colour of a metal", "method": {"name": "r²SCAN", "program": "our DFT code", "known_error": "In our tests on 21 metals, its reflectance near 633 nm missed the measured one by 4 percentage points in the median, but by 19 to 28 in copper, TiN and AuAl₂, and in an earlier test by 38 in VN."}, "notes": ["The spectrum is that of independent particles, without local fields or spin–orbit coupling. The free electrons' damping isn't calculated, but taken as 0.1 eV. The transitions between bands are smeared by 0.1 eV, and their lifetimes, which would smooth peaks and dips, are left out.", "A reflectance is a flat surface's at normal incidence, and the colour is that of its mirror reflection in daylight. They and ε are means over polarisations. The film is free-standing and has that mean ε, and the sunlight is AM1.5G. The sphere is far smaller than the wavelength, and a value for a range is a mean over photon energy. The dip is the lowest clear local minimum from 390 to 750 nm, and its place is only rough.", "r²SCAN puts the filled d bands of Cu too high, so any transitions from them begin too low, in a true metal by some tenths of an eV. The 4f electrons of Ho are held in the core, so every transition from or to them is missing.", "The lowest plasmon is taken as the first energy at which ε₁ rises through zero with an ε₂ under 2, or under 5 if that zero is sharp. The strongest peak of energy loss can lie far higher. Over 8 eV ε₁ often grazes zero, so the plasmon can be many eV wide, and another zero could have counted. Its energy hasn't been tested against measurement.", "The remaining notes are on the crystal's structure and ground state.", "Ho is calculated as trivalent, with its 4f electrons held in the core, so their moment and levels are left out. Its PAW file is pslibrary's, regenerated with an added f projector that was set by agreement with VASP."], "values": {"unscreened_plasma_energy_of_free_electrons_eV": 4.04, "least_unscreened_plasma_energy_over_polarisations_eV": 3.35, "polarisation_of_plasmon_and_onset": "along c", "lowest_plasmon_eV": 13.6, "interband_onset_eV": null, "reflectance_percent": {"450 nm": 48, "550 nm": 46, "633 nm": 55, "650 nm": 56}, "permittivity_at_633_nm": {"ε1": -2.0, "ε2": 16}, "dip_in_reflectance": {"wavelength_nm": 520, "reflectance_percent": 43}, "interband_ε2": {"0.5 eV": 54, "0.75 eV": 31, "1 eV": 36, "1.25 eV": 29, "1.5 eV": 19, "2 eV": 16, "3 eV": 12, "5 eV": 5.8}, "plasmonic_quality_−ε1/ε2_at_633_nm": 0.13, "colour_CIELAB": {"L*": 75, "a*": 8, "b*": 1, "C*": 8}, "sunlight_absorbed_by_an_opaque_piece_percent": 40, "daylight_through_a_10_nm_film_percent": 34, "width_of_hyperbolic_range_eV": 0.0, "absorption_of_a_small_sphere_in_water_um2_per_um3": {"400 to 700 nm": 20, "700 to 1350 nm": 5.5}, "mean_interband_ε2_from_800_to_2500_nm": 32}, "structure": {"cell": {"a": 7.451, "c": 3.692}, "sites": [["Ho", "4g", 0.1721, 0.6721, 0], ["Cu", "4h", 0.3799, 0.8799, 0.5], ["In", "2b", 0, 0, 0.5]], "relaxed_in": "r²SCAN", "starting_structure": "a calculated one from the Open Quantum Materials Database"}, "ground_state": {"method": "r²SCAN", "program": "our DFT code", "energy_above_hull_meV_per_atom": 0, "magnetic_order_without_4f_moments": "none"}, "notes_on_the_results": {"notes": ["The free electrons' plasma energy is 4.04 eV (3.3 across c and 5.1 along c). The plasmon is given for light polarised along c, where the crystal conducts best. That polarisation's ε₁ first rises through zero at 2.23 eV, but with an ε₂ of 5.8 that is too damped to count as a plasmon. The lowest zero that is sharp, or has little loss, is the plasmon at 13.60 eV.", "For light polarised along c, the ε₂ of the transitions between bands is already over 1 at 0.3 eV, the lowest energy that is looked at, so no onset is given. A clear window, in which it stays under 1 just above the plasmon, is looked for only where the plasmon lies under 5 eV.", "At 633 nm, depending on the polarisation, it reflects 54% across c and 57% along c, a contrast of 2 points by the unrounded values.", "Between 0.5 and 5 eV, a small sphere of it in water absorbs with its most prominent peak at 2.20 eV, where its cross-section for each volume is 21 μm² per μm³ and ε is −0.53 + 5.7i for the polarisation that absorbs most. By 5 eV that cross-section has risen further, to 90. The sphere's plasmon needs ε₁ near −3.5 and a small ε₂.", "From 2.23 eV to 3.52 eV, ε₁ is negative for one polarisation and positive for another, and that is the widest of several such stretches. But to count as hyperbolic it has to be larger in size than ε₂ in both, and no such range is 0.05 eV wide. Within that stretch it comes nearest at 2.72 eV, where ε is −2.5 + 13i across c and 3.0 + 13i along c."]}, "run_times": {"this_property": ["Our DFT code, r²SCAN single point with independent-particle optics (10 atoms, 300 k-points, 79 empty bands): 21 min on 4 vCPUs (AMD EPYC)."]}}